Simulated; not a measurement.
{"formula": "ScTi2In", "space_group": "Cmcm", "property": "magnetic ordering temperature, exchange couplings and magnons", "method": {"name": "r²SCAN linear response, with a classical Monte Carlo", "program": "The DFT code and UppASD 6.0.2"}, "notes": ["The spins are turned slightly, with all the electrons free to relax, and the energy is mapped on E = −Σ J e·e over pairs of unit vectors, so a positive J favours parallel spins.", "The Curie–Weiss temperature is much rougher than an ordering temperature, and can have the wrong sign where couplings compete.", "A coupling's neighbours are the number of such pairs that an atom of its first site has, on average.", "The remaining notes are on the crystal's structure and ground state.", "r²SCAN can give a metal moments that are too large, or that the real one lacks, and can choose the wrong order."], "caution": "Some of these results are doubtful; see the notes after them.", "values": {"curie_temperature_K": 299, "mean_field_temperature_K": 507, "curie_weiss_temperature_K": 438, "model_keeps_the_order": true, "magnon_bandwidth_meV": 514, "spin_wave_stiffness_meV_Å2": 134, "exchange_stiffness_pJ_per_m": 2.5, "mean_spins_with_what_they_induce_μB": {"Sc": 0.49, "Ti": 1.64}, "chief_couplings": [{"pair": "Ti–Ti", "distance_Å": 2.87, "neighbours": 2, "J_meV": 38.2}, {"pair": "Ti–Ti", "distance_Å": 2.9, "neighbours": 1, "J_meV": 27.7}, {"pair": "Ti–Ti", "distance_Å": 3.07, "neighbours": 1, "J_meV": 31.4}, {"pair": "Ti–Ti", "distance_Å": 4.08, "neighbours": 2, "J_meV": -19.3}, {"pair": "Sc–Ti", "distance_Å": 3.13, "neighbours": 6, "J_meV": 8.5}, {"pair": "Sc–Ti", "distance_Å": 3.16, "neighbours": 2, "J_meV": 23.9}]}, "structure": {"cell": {"a": 5.963, "b": 11.061, "c": 4.911}, "sites": [["Sc", "4c", 0, 0.1832, 0.25], ["Ti", "8g", 0.2572, 0.4328, 0.25], ["In", "4c", 0, 0.6649, 0.25]], "relaxed_in": "r²SCAN", "starting_structure": "a calculated one from the Open Quantum Materials Database"}, "ground_state": {"method": "r²SCAN", "program": "dft", "energy_above_hull_meV_per_atom": 33, "magnetic_order": "ferromagnetic"}, "notes_on_the_results": {"notes": ["In this calculation it is a metal.", "All of one atom's couplings add up to: Sc +111, Ti +140 meV. The model fades them out between 12 and 24 Å, and each sum is of the faded ones, though the chief couplings are given whole.", "In the model this order is stable against every small turn, so no spiral, canting or other order lies lower.", "Pairs with the small moments of Sc carry 32% of the couplings. Such moments change their size as they turn, which the model leaves out, so the temperatures are rough. Couplings that oppose this order cancel 44% of those that favour it. The Monte Carlo's figure is sensitive to errors in that share.", "The magnons are from linear spin-wave theory without anisotropy. Their stiffness is the geometric mean of three principal values that run from 120 to 140 meV Å². The higher magnons would be broadened by the electrons' spin flips.", "The response is on a k-mesh of 720 points, with a smearing of 0.1 eV.", "A metal's distant couplings converge slowly. In our test on 142 metals of up to 16 atoms, by the force theorem, a k-mesh 1.5 times as fine, with the couplings faded out by 36 Å, changed the mean-field temperature by a median 1%. It changed those stiffnesses and magnon speeds that we would give as values by a median 3%, and one in ten by over 14%, and it reversed the order's stability against small turns in 9 of the metals.", "The remaining notes are on the crystal's structure and ground state.", "The search of magnetic orders also led to another form, with space group P2_1/m and 20.17 Å³ per atom, which is 6 meV per atom lower, and which the energy above the hull doesn't count."]}, "run_times": {"this_property": ["r²SCAN single point (8 atoms, 96 k-points, spin-polarised, light settings): 16 s on 4 vCPUs (Intel Xeon).", "r²SCAN single point with exchange couplings (8 atoms, 720 k-points, spin-polarised): 7.0 min on 16 vCPUs (Intel Xeon).", "UppASD, classical Heisenberg Monte Carlo temperature scan with the model's ground state and spin waves (6 spins and 6,434 couplings per cell, supercells of some thousands of spins): 8.6 min on 4 vCPUs (AMD EPYC).", "Together these used 2.5 vCPU-hours."]}}